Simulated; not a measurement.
{"formula": "LuAlO3", "space_group": "P6_3/mmc", "property": "orbital make-up of the electronic states", "method": {"name": "r²SCAN, with Löwdin's projections of the states", "program": "our DFT code", "known_error": "In our tests on 61 crystals, our DFT code and VASP agreed within 0.05 eV on a centre and 1 point on a share nine times in ten, but another choice of orbitals often changes a share by 10 to 60% of itself, and typically moves a centre by 0.1 eV, or by 0.3 for an early metal's d and 0.7 for a metal's p."}, "notes": ["Our DFT code projects the states on free atoms' orbitals, made orthogonal by Löwdin's method, and our own script averages over energy, so counts and shares are approximate.", "A shell's centre is the mean energy of the middle 80% of its filled states, over all its element's atoms, and its marks are the means around their 10% and 90% points. Its count includes its share of the bonds, so a formally empty shell has one too.", "What a shell has below the lowest energy that is counted, as in the 2s bands of N, O and F, is left out, so its count can be short.", "Energies are from the valence-band top, and states are counted down to −12 eV. A shell may have gaps between its marks, so its centre is a mean and needn't be a level. Weight in a distant band can pull a mark far out, and the centre too.", "The shares of the highest filled and the lowest empty state are means over any states that are degenerate with them. Those within 0.3 eV can differ, since a flatter band nearby can outweigh that state.", "The d shell of Lu is wide enough to take in part of the neighbours' states, so its weight in the filled states can be too high.", "r²SCAN puts Lu's filled 4f levels too high, so their centre is too shallow, and their share of the highest filled states can be too high.", "These states are calculated without spin–orbit coupling, which would split Lu 4f.", "The remaining notes are on the crystal's structure and ground state.", "The gap in r²SCAN is typically 20 to 30% too narrow, by our tests."], "caution": "Some of these results are doubtful; see the notes after them.", "values": {"filled_shells": {"Lu 5d": {"electrons_per_atom": 1.2, "centre_eV": -3.38, "lower_mark_eV": -5.1, "upper_mark_eV": -1.5}, "Lu 4f": {"electrons_per_atom": 14.0, "centre_eV": -1.84, "lower_mark_eV": -2.4, "upper_mark_eV": -1.3}, "Al 3p": {"electrons_per_atom": 0.7, "centre_eV": -4.09, "lower_mark_eV": -5.5, "upper_mark_eV": -2.4}, "O 2p": {"electrons_per_atom": 5.1, "centre_eV": -2.85, "lower_mark_eV": -5.0, "upper_mark_eV": -0.7}}, "shares_within_0.3_eV_of_the_valence_band_top_percent": {"O 2p": 84, "Lu 4f": 13, "Lu 5d": 1, "the rest": 2}, "shares_within_0.3_eV_of_the_conduction_band_bottom_percent": {"O 2p": 4, "Al 3p": 3, "the rest": 93}, "shares_of_the_highest_filled_state_percent": {"O 2p": 88, "Lu 4f": 11, "the rest": 1}, "shares_of_the_lowest_empty_state_percent": {"O 2p": 1, "the rest": 99}}, "structure": {"cell": {"a": 3.369, "c": 11.483}, "sites": [["Lu", "2a", 0, 0, 0], ["Al", "2c", "1/3", "2/3", 0.25], ["O", "2b", 0, 0, 0.25], ["O", "4f", "1/3", "2/3", 0.0913]], "relaxed_in": "r²SCAN", "starting_structure": "a calculated one from the Alexandria database"}, "ground_state": {"method": "r²SCAN", "program": "our DFT code", "energy_above_hull_meV_per_atom": 83, "magnetic_order": "none"}, "notes_on_the_results": {"notes": ["The rest of the states lies in shells that aren't named, such as most elements' outer s, or in no orbital, as between the atoms. At the conduction-band bottom it is so large that the named shells are a poor description. Most metals' empty p shells aren't projected on, so their neighbours' counts and shares take in part of that weight.", "The remaining notes are on the crystal's structure and ground state.", "Another structure of this formula, one from the Materials Project in space group Pnma, lies 75 meV per atom below the crystal."]}, "run_times": {"this_property": ["Our DFT code, r²SCAN single point with density of states (10 atoms, 243 k-points, 1,805-point k-mesh for the density of states): 8 s on 16 vCPUs (AMD EPYC)."]}}